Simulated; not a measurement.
{"material": "V₃Rh on InAlAs₂(110)", "family": "metallic compounds on III–V and II–VI semiconductors", "design": {"semiconductor": "InAlAs2", "face": "(110)", "contact": "V3Rh"}, "name": "V₃Rh on InAlAs₂(110)", "semiconductor": "InAlAs2", "semiconductor_face": "(110)", "contact": "V3Rh", "contact_structure": "relaxed from COD 1538188", "contact_space_group": "Pm-3n", "spin": "none, so any magnetic order is left out", "terminating_element": null, "segregated_element": null, "method": "Periodic cells of alternating semiconductor and contact, each with two interfaces and its own orientation of the contact, which takes the strain. The learned potential PET-MAD chose each cell's endings and arrangement. Our DFT code then relaxed all but the semiconductor's middle in r²SCAN (PAW, 480 eV). A barrier joins r²SCAN's Fermi level to the bulk's HSE06 band edges through the electrostatic potential in that middle, with spin–orbit coupling in the valence edge. It and the interface energy are means of the cell's two interfaces. The interface energy is against the bulk semiconductor and the strained contact, whose strain energy is the learned potential's, at the chemical potentials given, which are in the middle of any range that is left free, and against the pure element for any added atoms. That with no reservoir has each cell at the potentials that favour it least, of those that the two crystals allow with the difference between the two mixed elements held as given. A relaxation has settled once its forces are under 0.12 eV/Å and the next step promises under 0.03 eV, or once they are under 0.35 eV/Å and two steps have gained under 0.03 eV.", "check_against_measurements": {"summary": "This method failed its comparison with measurements on such contacts. Against 47 published barriers of cleanly laid contacts on III–V crystals, nearly all pure metals and two on an antimony-covered face, it was 0.30 eV off (root mean square), and 0.19 eV too low on average. The difference between two contacts on one crystal was 0.22 eV off, which is worse than the 0.17 eV of predicting none, though the difference between two semiconductors under one metal did beat that. These compounds, the ordered alloys and interface energies are unchecked. So these values are this method's, and aren't known to be a real contact's.", "properties": {}}, "notes": ["with one cell, the barrier is that of the arrangement found, and another search could give a different one", "arsenic's chemical potential is against its layers as r²SCAN relaxed them, which lie much further apart than in grey arsenic", "every interface is clean and at 0 K; the search lets the outer 3 to 4 Å of each crystal mix, which for a reactive metal can take up most or all of the contact, as that may be only 11 Å thick", "the search is short and can miss the lowest arrangement, and the barriers have no image lowering or band bending", "the k-mesh is shifted to leave out the zone's centre, so states at a band's very edge aren't sampled; a negative barrier means that the Fermi level lies in the band, and its size is rough", "VASP supplied the band edges' small steps from the k-mesh to the true extrema, and the spin–orbit shift", "the two mixed elements' chemical potentials differ as the energies of formation of InAs and AlAs do, or as nearly as the contact allows", "InAlAs₂ is an ordered crystal, which stands for the alloy with equal parts"], "electron_barrier_eV": 0.51, "hole_barrier_eV": 0.85, "hse06_band_gap_eV": 1.36, "interface_energy_J_per_m2": 0.96, "interface_energy_with_no_reservoir_J_per_m2": 1.41, "values_are": "means over the cells", "cells_without_a_result": 0, "barrier_standard_error_eV": 0.14, "barrier_standard_error_is": "from the 0.14 eV by which such a contact's cells usually scatter", "chemical_potentials_against_the_elements_eV": {"In": -0.37, "Al": -0.85, "As": -0.37, "V": -0.24, "Rh": -0.73}, "cells": [{"contact_face": "(110)", "contact_strains_percent": [1.5, 1.1], "area_angstrom2": 98.1, "formula": "Al28As58In29Rh31V72", "electron_barrier_eV": 0.51, "hole_barrier_eV": 0.85, "interface_energy_J_per_m2": 0.96, "k_mesh": [4, 2, 1], "largest_force_eV_per_angstrom": 0.102, "relaxation_settled": true, "thickest_mixed_layer_angstrom": 0.2, "contact_atoms": 103, "contact_atoms_over_3.6_angstrom_from_the_semiconductors": 66, "structure_from_the_learned_potential": {"lattice_angstrom": [[8.311, 0.0, 0.0], [0.0, 11.803, 0.0], [1.622, 2.493, 43.464]], "species": ["V", "V", "V", "V", "V", "V", "V", "V", "V", "V", "V", "V", "V", "V", "V", "V", "V", "V", "Rh", "Rh", "Rh", "Rh", "Rh", "Rh", "As", "As", "Rh", "As", "In", "As", "As", "In", "In", "In", "Al", "Al", "As", "Al", "As", "As", "Al", "As", "As", "As", "As", "As", "In", "In", "In", "In", "Al", "Al", "Al", "Al", "As", "As", "As", "As", "As", "As", "As", "As", "In", "In", "In", "In", "Al", "As", "Al", "As", "Al", "As", "Al", "As", "As", "As", "As", "As", "In", "In", "In", "In", "Al", "As", "Al", "As", "Al", "As", "Al", "As", "As", "As", "As", "As", "In", "In", "In", "In", "Al", "As", "Al", "As", "Al", "As", "Al", "As", "As", "As", "As", "As", "In", "In", "In", "In", "Al", "Al", "Al", "As", "Al", "As", "As", "As", "As", "In", "As", "In", "In", "As", "As", "In", "Al", "Al", "As", "In", "As", "Al", "Al", "As", "As", "As", "Rh", "Rh", "Rh", "Rh", "Rh", "Rh", "V", "V", "V", "V", "V", "V", "V", "V", "V", "V", "V", "V", "V", "V", "V", "V", "V", "V", "Rh", "Rh", "Rh", "Rh", "Rh", "Rh", "V", "V", "V", "V", "V", "V", "V", "V", "V", "V", "V", "V", "V", "V", "V", "V", "V", "V", "Rh", "Rh", "Rh", "Rh", "Rh", "Rh", "V", "V", "V", "V", "V", "V", "V", "V", "V", "V", "V", "V", "V", "V", "V", "V", "V", "V", "Rh", "Rh", "Rh", "Rh", "Rh", "Rh"], "cartesian_positions_angstrom": [[3.262, 2.607, -17.724], [0.508, 6.543, -17.69], [6.058, 7.553, -17.663], [6.014, 10.471, -17.675], [3.283, 11.466, -17.676], [0.52, 3.621, -17.647], [1.89, 9.029, -16.926], [4.623, 5.055, -16.874], [3.208, 7.004, -16.866], [0.474, 10.976, -16.897], [7.4, 1.118, -16.841], [6.099, 3.088, -16.792], [1.921, 1.57, -16.162], [7.387, 5.616, -16.053], [7.518, 8.565, -16.07], [4.599, 0.646, -16.013], [4.691, 9.52, -16.011], [1.883, 4.659, -15.878], [3.942, 3.034, -15.33], [5.277, 7.048, -15.33], [8.261, 3.024, -15.22], [2.508, 10.896, -15.197], [6.683, 10.966, -15.182], [0.969, 7.12, -15.149], [3.02, 8.373, -14.658], [0.389, 0.452, -14.573], [6.048, 4.509, -14.442], [3.769, 5.305, -14.168], [6.041, 1.856, -13.899], [4.537, 11.132, -13.786], [0.1, 5.098, -13.754], [6.326, 8.742, -13.517], [2.113, 2.63, -13.464], [0.816, 9.516, -13.312], [3.949, 6.042, -11.594], [0.192, 11.553, -11.422], [1.945, 7.487, -11.517], [8.308, 6.01, -11.397], [6.128, 7.261, -11.406], [6.466, 1.233, -11.395], [4.337, 11.808, -11.33], [2.187, 1.253, -11.282], [4.143, 4.604, -9.509], [0.008, 4.576, -9.386], [4.163, 10.412, -9.316], [0.03, 10.411, -9.248], [6.241, 2.991, -9.425], [6.248, 8.844, -9.295], [2.094, 2.986, -9.313], [2.084, 8.801, -9.286], [4.172, 5.861, -7.311], [4.162, 11.813, -7.269], [0.008, 5.889, -7.27], [8.292, 11.829, -7.247], [6.219, 1.392, -7.315], [2.076, 1.355, -7.266], [6.238, 7.214, -7.256], [2.103, 7.199, -7.237], [8.311, 10.455, -5.194], [8.311, 4.554, -5.194], [4.156, 10.455, -5.194], [4.156, 4.554, -5.194], [6.233, 8.852, -5.194], [6.233, 2.951, -5.194], [2.078, 8.852, -5.194], [2.078, 2.951, -5.194], [8.311, 0.0, -3.117], [6.233, 7.249, -3.117], [8.311, 5.901, -3.117], [6.233, 1.348, -3.117], [4.156, 0.0, -3.117], [2.078, 7.249, -3.117], [4.156, 5.901, -3.117], [2.078, 1.348, -3.117], [8.311, 10.455, -1.039], [8.311, 4.554, -1.039], [4.156, 10.455, -1.039], [4.156, 4.554, -1.039], [6.233, 8.852, -1.039], [6.233, 2.951, -1.039], [2.078, 8.852, -1.039], [2.078, 2.951, -1.039], [8.311, 0.0, 1.039], [6.233, 7.249, 1.039], [8.311, 5.901, 1.039], [6.233, 1.348, 1.039], [4.156, 0.0, 1.039], [2.078, 7.249, 1.039], [4.156, 5.901, 1.039], [2.078, 1.348, 1.039], [8.311, 10.455, 3.117], [8.311, 4.554, 3.117], [4.156, 10.455, 3.117], [4.156, 4.554, 3.117], [6.233, 8.852, 3.117], [6.233, 2.951, 3.117], [2.078, 8.852, 3.117], [2.078, 2.951, 3.117], [8.311, 0.0, 5.194], [6.233, 7.249, 5.194], [8.311, 5.901, 5.194], [6.233, 1.348, 5.194], [4.156, 0.0, 5.194], [2.078, 7.249, 5.194], [4.156, 5.901, 5.194], [2.078, 1.348, 5.194], [4.15, 10.454, 7.247], [8.292, 4.55, 7.255], [8.29, 10.449, 7.295], [4.188, 4.541, 7.297], [2.081, 2.984, 7.232], [6.213, 8.842, 7.273], [2.064, 8.863, 7.265], [6.25, 2.906, 7.309], [8.232, 5.964, 9.259], [4.173, 11.828, 9.278], [4.107, 5.898, 9.367], [2.078, 1.331, 9.28], [0.072, 11.731, 9.41], [2.04, 7.213, 9.315], [6.168, 7.294, 9.407], [6.288, 1.288, 9.438], [8.17, 4.601, 11.282], [1.949, 3.033, 11.223], [4.169, 10.484, 11.298], [6.353, 9.028, 11.399], [6.092, 2.997, 11.415], [0.27, 10.392, 11.499], [4.025, 4.574, 11.491], [2.268, 8.642, 11.491], [3.693, 11.419, 13.506], [7.852, 5.479, 13.547], [2.069, 1.741, 13.581], [3.357, 7.065, 13.635], [6.114, 7.584, 13.665], [0.61, 10.935, 13.973], [3.614, 4.236, 14.05], [6.194, 3.076, 14.208], [6.41, 11.889, 14.257], [0.856, 8.223, 14.422], [4.2, 1.706, 14.931], [5.654, 5.487, 14.953], [0.008, 1.587, 14.966], [2.803, 9.638, 15.03], [7.004, 9.503, 15.032], [1.495, 5.526, 15.048], [2.052, 3.154, 15.789], [2.158, 12.005, 15.819], [4.85, 8.048, 15.861], [7.621, 7.011, 15.875], [4.888, 10.949, 15.92], [7.692, 4.091, 15.917], [3.572, 5.608, 16.59], [6.258, 1.639, 16.601], [4.888, 3.629, 16.622], [7.663, 11.485, 16.652], [2.134, 7.54, 16.659], [0.708, 9.541, 16.701], [3.493, 1.154, 17.434], [0.741, 2.162, 17.444], [6.252, 9.01, 17.475], [6.274, 6.079, 17.484], [3.501, 10.001, 17.513], [0.734, 5.099, 17.519], [5.581, 11.489, 18.336], [0.032, 7.548, 18.329], [2.818, 3.629, 18.28], [1.433, 11.507, 18.306], [4.196, 7.548, 18.342], [6.962, 3.609, 18.327], [7.666, 1.169, 19.112], [2.116, 9.037, 19.128], [4.897, 5.094, 19.122], [7.647, 10.009, 19.128], [2.111, 6.068, 19.121], [4.881, 2.138, 19.108], [4.887, 9.519, 19.98], [7.652, 5.581, 19.979], [2.118, 1.664, 19.947], [6.273, 7.555, 19.978], [0.733, 3.617, 19.963], [3.5, 11.493, 19.967], [6.266, 11.98, 20.814], [0.72, 8.04, 20.817], [3.492, 4.105, 20.798], [0.747, 11.011, 20.811], [3.513, 7.069, 20.826], [6.283, 3.134, 20.818], [2.807, 9.521, 21.632], [5.58, 5.589, 21.635], [0.038, 1.656, 21.621], [6.964, 9.525, 21.636], [1.422, 5.589, 21.631], [4.196, 1.657, 21.617], [4.896, 11.006, 22.45], [7.666, 7.073, 22.455], [2.12, 3.135, 22.428], [4.878, 8.038, 22.471], [7.653, 4.114, 22.466], [2.106, 11.976, 22.436], [2.111, 7.556, 23.3], [4.89, 3.623, 23.283], [7.652, 11.491, 23.289], [3.496, 5.589, 23.285], [6.272, 1.658, 23.296], [0.726, 9.52, 23.297], [3.489, 10.009, 24.133], [6.273, 6.079, 24.154], [0.715, 2.143, 24.122], [6.28, 9.038, 24.159], [0.742, 5.11, 24.158], [3.524, 1.18, 24.116], [0.046, 7.563, 24.96], [2.798, 3.625, 24.909], [5.587, 11.484, 24.956], [4.177, 7.54, 24.961], [6.96, 3.631, 24.964], [1.42, 11.498, 24.916]]}, "structure_relaxed_in_r2scan": {"lattice_angstrom": [[8.311, 0.0, 0.0], [0.0, 11.803, 0.0], [1.673, 2.497, 43.468]], "species": ["V", "V", "V", "V", "V", "V", "V", "V", "V", "V", "V", "V", "V", "V", "V", "V", "V", "V", "Rh", "Rh", "Rh", "Rh", "Rh", "Rh", "As", "As", "Rh", "As", "In", "As", "As", "In", "In", "In", "Al", "Al", "As", "Al", "As", "As", "Al", "As", "As", "As", "As", "As", "In", "In", "In", "In", "Al", "Al", "Al", "Al", "As", "As", "As", "As", "As", "As", "As", "As", "In", "In", "In", "In", "Al", "As", "Al", "As", "Al", "As", "Al", "As", "As", "As", "As", "As", "In", "In", "In", "In", "Al", "As", "Al", "As", "Al", "As", "Al", "As", "As", "As", "As", "As", "In", "In", "In", "In", "Al", "As", "Al", "As", "Al", "As", "Al", "As", "As", "As", "As", "As", "In", "In", "In", "In", "Al", "Al", "Al", "As", "Al", "As", "As", "As", "As", "In", "As", "In", "In", "As", "As", "In", "Al", "Al", "As", "In", "As", "Al", "Al", "As", "As", "As", "Rh", "Rh", "Rh", "Rh", "Rh", "Rh", "V", "V", "V", "V", "V", "V", "V", "V", "V", "V", "V", "V", "V", "V", "V", "V", "V", "V", "Rh", "Rh", "Rh", "Rh", "Rh", "Rh", "V", "V", "V", "V", "V", "V", "V", "V", "V", "V", "V", "V", "V", "V", "V", "V", "V", "V", "Rh", "Rh", "Rh", "Rh", "Rh", "Rh", "V", "V", "V", "V", "V", "V", "V", "V", "V", "V", "V", "V", "V", "V", "V", "V", "V", "V", "Rh", "Rh", "Rh", "Rh", "Rh", "Rh"], "cartesian_positions_angstrom": [[3.225, 2.626, -17.741], [0.473, 6.532, -17.736], [5.996, 7.536, -17.71], [5.985, 10.477, -17.71], [3.226, 11.445, -17.709], [0.471, 3.622, -17.67], [1.846, 9.024, -16.889], [4.577, 5.059, -16.858], [3.177, 7.009, -16.9], [0.459, 10.972, -16.872], [7.367, 1.128, -16.819], [6.065, 3.095, -16.769], [1.867, 1.601, -16.138], [7.372, 5.624, -16.021], [7.489, 8.585, -16.161], [4.565, 0.676, -16.043], [4.698, 9.507, -16.0], [1.892, 4.676, -15.896], [3.904, 2.974, -15.323], [5.239, 7.001, -15.322], [8.218, 3.079, -15.264], [2.531, 10.912, -15.247], [6.608, 10.95, -15.257], [0.879, 7.142, -15.225], [3.046, 8.296, -14.679], [0.398, 0.385, -14.568], [6.016, 4.514, -14.445], [3.738, 5.233, -14.111], [6.066, 1.861, -13.946], [4.515, 11.18, -13.798], [0.096, 5.095, -13.729], [6.453, 8.711, -13.569], [2.034, 2.676, -13.466], [0.932, 9.471, -13.232], [3.99, 6.039, -11.606], [0.208, 11.572, -11.431], [1.991, 7.476, -11.484], [8.334, 6.024, -11.384], [6.159, 7.261, -11.423], [6.482, 1.239, -11.42], [4.345, 11.835, -11.353], [2.191, 1.277, -11.296], [4.167, 4.6, -9.507], [0.021, 4.576, -9.377], [4.171, 10.428, -9.329], [0.034, 10.412, -9.254], [6.26, 2.982, -9.445], [6.251, 8.849, -9.32], [2.108, 2.992, -9.314], [2.096, 8.814, -9.273], [4.182, 5.865, -7.317], [4.175, 11.815, -7.276], [0.013, 5.896, -7.273], [8.301, 11.831, -7.254], [6.231, 1.4, -7.316], [2.088, 1.358, -7.266], [6.244, 7.23, -7.263], [2.11, 7.205, -7.231], [8.311, 10.455, -5.194], [8.311, 4.554, -5.194], [4.156, 10.455, -5.194], [4.156, 4.554, -5.194], [6.233, 8.852, -5.194], [6.233, 2.951, -5.194], [2.078, 8.852, -5.194], [2.078, 2.951, -5.194], [8.311, 0.0, -3.117], [6.233, 7.249, -3.117], [8.311, 5.901, -3.117], [6.233, 1.348, -3.117], [4.156, 0.0, -3.117], [2.078, 7.249, -3.117], [4.156, 5.901, -3.117], [2.078, 1.348, -3.117], [8.311, 10.455, -1.039], [8.311, 4.554, -1.039], [4.156, 10.455, -1.039], [4.156, 4.554, -1.039], [6.233, 8.852, -1.039], [6.233, 2.951, -1.039], [2.078, 8.852, -1.039], [2.078, 2.951, -1.039], [8.311, 0.0, 1.039], [6.233, 7.249, 1.039], [8.311, 5.901, 1.039], [6.233, 1.348, 1.039], [4.156, 0.0, 1.039], [2.078, 7.249, 1.039], [4.156, 5.901, 1.039], [2.078, 1.348, 1.039], [8.311, 10.455, 3.117], [8.311, 4.554, 3.117], [4.156, 10.455, 3.117], [4.156, 4.554, 3.117], [6.233, 8.852, 3.117], [6.233, 2.951, 3.117], [2.078, 8.852, 3.117], [2.078, 2.951, 3.117], [8.311, 0.0, 5.194], [6.233, 7.249, 5.194], [8.311, 5.901, 5.194], [6.233, 1.348, 5.194], [4.156, 0.0, 5.194], [2.078, 7.249, 5.194], [4.156, 5.901, 5.194], [2.078, 1.348, 5.194], [4.143, 10.454, 7.247], [8.285, 4.547, 7.247], [8.286, 10.449, 7.292], [4.182, 4.538, 7.288], [2.074, 2.983, 7.241], [6.209, 8.846, 7.272], [2.06, 8.862, 7.273], [6.244, 2.903, 7.32], [8.233, 5.962, 9.264], [4.154, 11.819, 9.298], [4.099, 5.889, 9.368], [2.065, 1.33, 9.276], [0.054, 11.731, 9.425], [2.037, 7.222, 9.315], [6.161, 7.292, 9.389], [6.268, 1.286, 9.432], [8.162, 4.592, 11.278], [1.937, 3.011, 11.237], [4.149, 10.494, 11.329], [6.33, 9.026, 11.382], [6.08, 3.0, 11.412], [0.241, 10.403, 11.523], [3.999, 4.577, 11.497], [2.251, 8.635, 11.524], [3.674, 11.444, 13.541], [7.828, 5.457, 13.544], [2.067, 1.786, 13.609], [3.351, 7.052, 13.687], [6.072, 7.613, 13.642], [0.603, 10.923, 14.022], [3.642, 4.25, 14.084], [6.232, 3.104, 14.204], [6.397, 11.876, 14.246], [0.849, 8.221, 14.392], [4.187, 1.707, 14.975], [5.682, 5.538, 14.985], [0.036, 1.639, 15.04], [2.853, 9.638, 15.066], [6.967, 9.483, 15.091], [1.437, 5.51, 15.077], [2.078, 3.184, 15.802], [2.13, 12.005, 15.836], [4.878, 8.065, 15.869], [7.64, 7.018, 15.89], [4.887, 10.966, 15.936], [7.686, 4.077, 15.942], [3.57, 5.627, 16.596], [6.257, 1.643, 16.566], [4.88, 3.646, 16.6], [7.677, 11.477, 16.624], [2.138, 7.555, 16.631], [0.724, 9.543, 16.68], [3.511, 1.177, 17.456], [0.743, 2.147, 17.47], [6.268, 9.026, 17.517], [6.267, 6.07, 17.504], [3.506, 9.998, 17.531], [0.765, 5.114, 17.546], [5.597, 11.497, 18.32], [0.048, 7.554, 18.313], [2.833, 3.638, 18.276], [1.431, 11.496, 18.295], [4.2, 7.543, 18.329], [6.964, 3.61, 18.316], [7.662, 1.163, 19.117], [2.128, 9.033, 19.132], [4.889, 5.093, 19.124], [7.672, 10.017, 19.126], [2.131, 6.086, 19.125], [4.906, 2.147, 19.112], [4.901, 9.522, 19.971], [7.662, 5.58, 19.966], [2.128, 1.667, 19.939], [6.282, 7.555, 19.972], [0.74, 3.617, 19.961], [3.516, 11.499, 19.957], [6.274, 11.976, 20.812], [0.726, 8.033, 20.82], [3.492, 4.101, 20.802], [0.756, 11.013, 20.8], [3.518, 7.068, 20.822], [6.287, 3.138, 20.812], [2.818, 9.522, 21.628], [5.587, 5.582, 21.634], [0.048, 1.658, 21.62], [6.97, 9.523, 21.636], [1.428, 5.586, 21.632], [4.206, 1.658, 21.619], [4.902, 11.006, 22.449], [7.671, 7.07, 22.458], [2.133, 3.137, 22.437], [4.89, 8.034, 22.466], [7.663, 4.112, 22.454], [2.116, 11.984, 22.424], [2.111, 7.553, 23.295], [4.897, 3.618, 23.284], [7.666, 11.491, 23.279], [3.503, 5.589, 23.29], [6.28, 1.657, 23.285], [0.734, 9.521, 23.29], [3.503, 10.004, 24.111], [6.28, 6.078, 24.143], [0.729, 2.149, 24.117], [6.283, 9.032, 24.14], [0.741, 5.104, 24.154], [3.519, 1.166, 24.128], [0.043, 7.554, 24.977], [2.807, 3.621, 24.941], [5.59, 11.49, 24.956], [4.193, 7.551, 24.951], [6.981, 3.634, 24.959], [1.437, 11.503, 24.912]]}}], "notes_on_the_results": {"notes": ["the search could add or remove atoms at the chemical potentials given, as if from a reservoir, and the interface energy includes what that gained; had the two crystals been their only source, with pure elements left over or the alloy's proportions shifted, the same cells would give 1.41 J/m², or less if those elements reacted in turn"]}, "run_times": ["structure search with the learned potential PET-MAD (218 atoms): 935 s on 16 vCPUs (Intel Xeon).", "r²SCAN relaxation in our DFT code (218 atoms): 754 s on 60 vCPUs (Intel Xeon).", "r²SCAN single point in our DFT code (218 atoms): 409 s on 60 vCPUs (AMD EPYC)."]}